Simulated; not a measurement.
{"formula": "CuP2", "space_group": "P2_1/c", "property": "relaxed structure and ground state", "method": {"name": "revPBE", "program": "dft", "in_general": "The crystal is relaxed with density functional theory in a plane-wave PAW code, using revPBE, a GGA functional, with spin. DFT starts from a learned potential's guess (PET-MAD or PET-OMat) where that lies near the starting structure, and from the starting structure too where the guess goes far. A few collinear magnetic orders are tried wherever a moment survives, and the relaxation keeps the starting symmetry unless such an order lowers it. All this is at 0 K, for perfectly ordered crystals, without zero-point energy, spin–orbit coupling, a Hubbard U or long-range dispersion forces."}, "values": {"volume_Å3_per_atom": 16.64, "density_g_per_cm3": 4.17, "formation_energy_eV_per_atom": -0.113, "band_gap_eV": 0.83, "least_direct_gap_eV": 0.88, "magnetic_order": "none"}, "structure": {"cell": {"a": 5.849, "b": 4.863, "c": 7.602, "beta": 112.55}, "sites": [["Cu", "4e", 0.1486, 0.0375, 0.4202], ["P", "4e", 0.2465, 0.7221, 0.6996], ["P", "4e", 0.4071, 0.1148, 0.081]], "relaxed_in": "revPBE", "starting_structure": "a measured one from the Crystallography Open Database", "before_relaxation": {"space_group": "P2_1/c", "cell": {"a": 5.802, "b": 4.807, "c": 7.525, "beta": 112.68}, "sites": [["Cu", "4e", 0.1435, 0.0395, 0.4158], ["P", "4e", 0.2493, 0.7212, 0.6989], ["P", "4e", 0.4066, 0.1147, 0.0805]]}}, "measured": ["Measured at an unlisted temperature: a = 5.802 Å, b = 4.807 Å, c = 7.525 Å and β = 112.68° (Acta Chemica Scandinavica 19, 229, 1965; COD 1541349). The relaxed volume is 3.1% larger. In the measured cell, the relaxed fractional coordinates put every atom within 0.04 Å of its measured place."], "notes_on_the_results": {"notes": ["Relaxed CuP₂: space group P2_1/c, 12 atoms in the primitive cell, 16.64 Å³ per atom, 4.17 g/cm³", "Neighbours: Cu has 4 P at 2.28 to 2.50 Å and 1 Cu at 2.50 Å [CuP₄, with angles of 96 to 119°]. P1 has 2 P at 2.22 and 2.24 Å and 3 Cu (1 at 2.34, 1 at 2.43 and 1 at 2.50 Å). P2 has 3 P (1 at 2.22, 1 at 2.23 and 1 at 2.24 Å) and 1 Cu at 2.28 Å.", "Formation energy: −0.113 eV per atom, from fcc Cu (space group Fm-3m) and black P (space group Cmce; measured enthalpies start from red P or else from white P, which lies higher).", "Magnetism: no moments survive from a start with parallel spins.", "Band gap (revPBE): 0.83 eV, indirect, from a point near k = (0, 0.33, 0) to a point near k = (0.08, 0, 0.19). The least direct gap is 0.88 eV, at a point near k = (0.01, 0, 0.19). Here k is in the reciprocal axes of the conventional cell."]}, "run_times": {"this_calculation": ["revPBE single point, 2 runs (12 atoms): 7 s (48 k-points, spin-polarised) and 13 s (200 k-points) on 4 vCPUs (AMD EPYC).", "revPBE relaxation (12 atoms, 48 k-points, 8 steps): 13 s on 4 vCPUs (AMD EPYC).", "revPBE single point with band energies (12 atoms, 120 k-points, bands at 200 k-points): 6 s on 16 vCPUs (AMD EPYC).", "revPBE single point with band energies, 2 runs (12 atoms, 120 k-points): 8 s (bands at 15 k-points) and 12 s (bands at 50 k-points) on 4 vCPUs (AMD EPYC).", "Together these used 5.1 vCPU-minutes."]}}